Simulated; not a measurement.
{"formula": "TaCrCo", "space_group": "Amm2", "property": "magnetic ground state among collinear orders", "method": {"name": "r²SCAN", "program": "dft", "known_error": "On metals of V to Ni other than oxides and halides in our tests, it told rightly whether a magnet has a net moment or is an antiferromagnet in 82 of 96, made strong magnets' net moments 14% too large on average, and gave moments to 13 of 22 that have no magnetic order. Its competing phases and elements may have used any of our builds. Put on one zero, their energies agreed within 0.13 meV per atom in nine of ten, but about one magnetic run in fifty ended in another state."}, "notes": ["The moments are spins alone, and a site's is that within a sphere whose radius is about 0.4 of its atom's shortest bond.", "A label such as Ta2 counts that element's sites, in the structure's order.", "The values with spin–orbit coupling rest on a further run, with no atom moved and the spins started along c. All the others leave it out.", "Moments that are too large can reverse the polarisation's sign, as they do in iron.", "r²SCAN puts the magnetic metals Cr, Fe and Co too low in energy beside many of their compounds, so one that has been made can seem unstable, most of all where that element is among its competing phases.", "In our tests r²SCAN made most magnetic metals' net moments too large, a few by over half. A weak moment can be several times too large, and even a large one may not be real."], "caution": "Some of these results are doubtful; see the notes after them.", "values": {"magnetic_order": "ferromagnetic", "kind_of_order_is_decided_in_this_method": false, "net_moment_μB_per_formula_unit": 1.73, "magnetisation_T": 0.51, "site_moments_μB": {"Ta2": -0.11, "Cr1": 0.56, "Cr2": 1.57, "Co1": 1.35, "Co2": 1.32}, "spin_polarisation_at_fermi_level_percent": -21, "with_spin_orbit": {"sizes_of_spin_moments_μB": {"Cr": {"from": 0.01, "to": 1.58}, "Co": 1.34}, "net_spin_moment_μB_per_formula_unit": 1.73}, "without_it_on_the_same_k_points": {"sizes_of_spin_moments_μB": {"Cr": {"from": 0.01, "to": 1.58}, "Co": 1.34}, "net_spin_moment_μB_per_formula_unit": 1.74}, "list_of_orders": [{"order": "parallel spins", "energy_meV_per_magnetic_atom": 0}, {"order": "spins opposed in none of the Co2–Cr2 pairs at 2.38 Å, none of the Co1–Cr2 pairs at 2.40 Å and all of the Co1–Co1 pairs at 3.99 Å (1.6 μB on only 1/4 of the Cr)", "energy_meV_per_magnetic_atom": 2.9}, {"order": "spins opposed in all of the Cr1–Cr3 pairs at 2.34 Å, none of the Co2–Cr2 pairs at 2.38 Å, half of the Co1–Cr2 pairs at 2.40 Å and none of the Co1–Co1 pairs at 3.99 Å (0.5 to 1.6 μB on Cr)", "energy_meV_per_magnetic_atom": 5.0}]}, "structure": {"cell": {"a": 7.962, "b": 4.804, "c": 8.283}, "sites": [["Ta", "4c", 0.1897, 0, 0], ["Ta", "4c", 0.3161, 0, 0.3332], ["Cr", "2a", 0, 0, 0.4951], ["Cr", "2b", 0.5, 0, 0.829], ["Cr", "4d", 0, 0.244, 0.2512], ["Co", "4c", 0.2505, 0, 0.6654], ["Co", "4e", 0.5, 0.2446, 0.0789]], "relaxed_in": "r²SCAN", "starting_structure": "a calculated one from the Materials Project"}, "ground_state": {"method": "r²SCAN", "program": "dft", "energy_above_hull_meV_per_atom": 111}, "notes_on_the_results": {"notes": ["By their coarse meshes of k-points, the list's energies can be several meV off.", "The polarisation is averaged over about 0.1 eV, and is negative since it favours the minority spin.", "The magnetic order is undecided, since the lowest states are too close to rank with confidence. One of them has a net moment of 0.8 μB per formula unit, and the values are for another.", "This is the lowest state found from 41 collinear starts. The list's distances and energies, per magnetic atom, are from rougher runs with fewer k-points, on the structure relaxed from parallel spins. With the two compared states relaxed and with the full k-points, the best other state (spins opposed in all of the Cr1–Cr3 pairs at 2.34 Å, none of Co2–Cr2 at 2.38 Å, half of Co1–Cr2 at 2.40 Å and none of Co1–Co1 at 3.99 Å) lies 2.0 meV per magnetic atom higher. The list leaves out further states, from +9.8 up. The atoms that count as magnetic here are half of the Cr and all of the Co."]}}